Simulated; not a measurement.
{"formula": "Cu3RhO6", "space_group": "R3", "property": "orbital make-up of the electronic states", "method": {"name": "r²SCAN, with Löwdin's projections of the states", "program": "our DFT code", "known_error": "In our tests on 61 crystals, our DFT code and VASP agreed within 0.05 eV on a centre and 1 point on a share nine times in ten, but another choice of orbitals often changes a share by 10 to 60% of itself, and typically moves a centre by 0.1 eV, or by 0.3 for an early metal's d and 0.7 for a metal's p."}, "notes": ["Our DFT code projects the states on free atoms' orbitals, made orthogonal by Löwdin's method, and our own script averages over energy, so counts and shares are approximate.", "A shell's centre is the mean energy of the middle 80% of its filled states, over all its element's atoms, and its marks are the means around their 10% and 90% points. Its count includes its share of the bonds, so a formally empty shell has one too.", "What a shell has below the lowest energy that is counted, as in the 2s bands of N, O and F, is left out, so its count can be short.", "Energies are from the valence-band top, and states are counted down to −12 eV. A shell may have gaps between its marks, so its centre is a mean and needn't be a level. Weight in a distant band can pull a mark far out, and the centre too.", "The shares of the highest filled and the lowest empty state are means over any states that are degenerate with them. Those within 0.3 eV can differ, since a flatter band nearby can outweigh that state.", "The rest of the states lies in shells that aren't named, such as most elements' outer s, or in no orbital, as between the atoms. Most metals' empty p shells aren't projected on, so their neighbours' counts and shares take in part of that weight.", "The remaining notes are on the crystal's structure and ground state.", "r²SCAN can choose the wrong magnetic order, or give one to a crystal that really has none."], "caution": "The crystal's structure or ground state is in some doubt; see the notes after the results.", "structure": {"cell": {"a": 5, "c": 13.481}, "sites": [["Cu", "3a", 0, 0, 0], ["Cu", "3a", 0, 0, 0.1998], ["Cu", "3a", 0, 0, 0.4952], ["Rh", "3a", 0, 0, 0.6934], ["O", "9b", 0.0066, 0.7004, 0.5962], ["O", "9b", 0.027, 0.3617, 0.7625]], "relaxed_in": "r²SCAN", "starting_structure": "a calculated one from the Alexandria database"}, "values": {"filled_shells": {"Cu 3d": {"electrons_per_atom": 9.0, "centre_eV": -3.55, "lower_mark_eV": -6.0, "upper_mark_eV": -1.6}, "Rh 4d": {"electrons_per_atom": 7.0, "centre_eV": -3.1, "lower_mark_eV": -6.8, "upper_mark_eV": -0.3}, "O 2p": {"electrons_per_atom": 5.0, "centre_eV": -4.07, "lower_mark_eV": -6.8, "upper_mark_eV": -1.0}}, "shares_within_0.3_eV_of_the_valence_band_top_percent": {"O 2p": 45, "Rh 4d": 36, "Cu 3d": 16, "the rest": 3}, "shares_within_0.3_eV_of_the_conduction_band_bottom_percent": {"Cu 3d": 44, "O 2p": 40, "Rh 4d": 11, "the rest": 5}, "shares_of_the_highest_filled_state_percent": {"O 2p": 45, "Rh 4d": 36, "Cu 3d": 16, "the rest": 3}, "shares_of_the_lowest_empty_state_percent": {"Cu 3d": 50, "O 2p": 36, "Rh 4d": 8, "the rest": 6}, "other_spins_edge_below_the_valence_band_top_eV": 0.05, "other_spins_edge_above_the_conduction_band_bottom_eV": 0.2, "top_and_bottom_have_opposite_spins": false}, "ground_state": {"method": "r²SCAN", "program": "our DFT code", "energy_above_hull_meV_per_atom": 58, "magnetic_order": "ferrimagnetic"}, "notes_on_the_results": {"notes": ["The remaining notes are on the crystal's structure and ground state.", "Without a U, the gap in r²SCAN of a compound with moments on an open d shell can be several times too narrow."]}, "run_times": {"this_property": ["Our DFT code, r²SCAN single point with density of states (10 atoms, 7×7×7 k-mesh, 14×14×14 k-mesh for the density of states, spin-polarised): 66 s on 16 vCPUs (AMD EPYC)."]}}